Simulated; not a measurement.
{"formula": "Sr2Nb5O9", "space_group": "P4/mmm", "property": "vacancy", "of": {"defect": "Sr vacancy", "charge": 0}, "method": {"name": "r²SCAN supercell, relaxed in a fixed cell", "program": "dft", "known_error": "In 25 pure metals the vacancy's energy was 0.3 eV from the measured one on average and up to 1.1 eV off; no alloy or metallic compound was checked, and of magnetic compounds only two oxides, whose O vacancies were 0.3 and 0.9 eV too high."}, "notes": ["It is in a supercell of 80 atoms that repeats every 9.3 Å.", "In the compound the chemical potential of Sr is at most its element's, and wherever it is lower, the vacancy costs less by as much."], "caution": "Some of these results are doubtful; see the notes after them.", "values": {"formation_energy_with_its_atom_put_in_its_element_eV": 3.06, "the_same_with_no_atom_moved_eV": 4.03, "element_as": "fcc Sr (space group Fm-3m, ferromagnetic in r²SCAN, unlike the real metal; the moments lower it by about 8 meV per atom)", "change_of_net_moment_muB": 0.0}, "structure": {"cell": {"a": 4.15, "c": 12.038}, "sites": [["Sr", "2g", 0, 0, 0.1697], ["Nb", "1c", 0.5, 0.5, 0], ["Nb", "2e", 0, 0.5, 0.5], ["Nb", "2h", 0.5, 0.5, 0.3353], ["O", "1b", 0, 0, 0.5], ["O", "2f", 0, 0.5, 0], ["O", "2h", 0.5, 0.5, 0.1612], ["O", "4i", 0, 0.5, 0.3226]], "relaxed_in": "r²SCAN", "starting_structure": "a measured one from the Crystallography Open Database"}, "ground_state": {"method": "r²SCAN", "program": "dft", "energy_above_hull_meV_per_atom": 17, "magnetic_order": "none"}, "notes_on_the_results": {"notes": ["Relaxing moves the nearest atoms: 12 O by 0.10 Å outwards on average.", "The defect shifts the Fermi level of so small a cell, so the energy can lie 0.5 eV above a lone defect's.", "A learned potential (PET-OMat) gave DFT its first guess, and found no other low minimum by pushing the atoms around this vacancy."]}, "run_times": {"this_property": ["The learned potential PET-OMat, relaxations of a supercell with a vacancy (79 atoms, 1 defect position): 48 s on 16 vCPUs (AMD EPYC).", "r²SCAN relaxation in a fixed cell, 2 runs (18 k-points, 5 steps): 61 s (79 atoms) and 82 s (80 atoms) on 16 vCPUs (AMD EPYC).", "r²SCAN single point, 4 runs (79 atoms): from 51 s (18 k-points) to 6.0 min (160 k-points) on 16 vCPUs (AMD EPYC), summing to 11 min.", "r²SCAN single point, 2 runs (16 atoms): 16 s (90 k-points) and 3.9 min (800 k-points) on 4 vCPUs (Intel Xeon 6975P-C).", "Together these used 4.0 vCPU-hours.", "Its runs, timed or not, include those on the perfect crystal, but not any shared ones behind its element's energy."]}}